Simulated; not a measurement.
{"formula": "Cs2AuNbS4", "space_group": "Fddd", "property": "orbital make-up of the electronic states", "method": {"name": "r²SCAN+rVV10, with Löwdin's projections of the states", "program": "our DFT code", "known_error": "In our tests on 61 crystals, our DFT code and VASP agreed within 0.05 eV on a centre and 1 point on a share nine times in ten, but another choice of orbitals often changes a share by 10 to 60% of itself, and typically moves a centre by 0.1 eV, or by 0.3 for an early metal's d and 0.7 for a metal's p."}, "notes": ["Our DFT code projects the states on free atoms' orbitals, made orthogonal by Löwdin's method, and our own script averages over energy, so counts and shares are approximate.", "A shell's centre is the mean energy of the middle 80% of its filled states, over all its element's atoms, and its marks are the means around their 10% and 90% points. Its count includes its share of the bonds, so a formally empty shell has one too.", "Energies are from the valence-band top, and states are counted down to −12 eV, or −17 for Cs 5p, Nb 4d and S 3p. A shell may have gaps between its marks, so its centre is a mean and needn't be a level. Weight in a distant band can pull a mark far out, and the centre too.", "The shares of the highest filled and the lowest empty state are means over any states that are degenerate with them. Those within 0.3 eV can differ, since a flatter band nearby can outweigh that state.", "The rest of the states lies in shells that aren't named, such as most elements' outer s, or in no orbital, as between the atoms. Most metals' empty p shells aren't projected on, so their neighbours' counts and shares take in part of that weight.", "The empty d shell of Cs isn't projected on, so the other atoms' shares take in part of that weight.", "These states are calculated without spin–orbit coupling, which would split Au 5d and Cs 5p.", "The remaining notes are on the crystal's structure and ground state.", "The gap in r²SCAN+rVV10 is typically 20 to 30% too narrow, by our tests."], "structure": {"origin_choice": 2, "cell": {"a": 5.813, "b": 14.059, "c": 24.07}, "sites": [["Cs", "16g", 0.125, 0.125, 0.3011], ["Au", "8a", 0.125, 0.125, 0.125], ["Nb", "8b", 0.125, 0.125, 0.625], ["S", "32h", 0.0974, 0.2771, 0.8201]], "relaxed_in": "r²SCAN+rVV10", "starting_structure": "a calculated one from the Alexandria database"}, "values": {"filled_shells": {"Cs 5p": {"electrons_per_atom": 6.0, "centre_eV": -8.27, "lower_mark_eV": -8.5, "upper_mark_eV": -8.0}, "Au 5d": {"electrons_per_atom": 9.5, "centre_eV": -3.78, "lower_mark_eV": -4.9, "upper_mark_eV": -1.1}, "Nb 4d": {"electrons_per_atom": 4.0, "centre_eV": null, "lower_mark_eV": null, "upper_mark_eV": -1.7}, "S 3p": {"electrons_per_atom": 4.7, "centre_eV": -2.53, "lower_mark_eV": -4.7, "upper_mark_eV": -0.6}}, "shares_within_0.3_eV_of_the_valence_band_top_percent": {"S 3p": 75, "Au 5d": 19, "Nb 4d": 4, "the rest": 3}, "shares_within_0.3_eV_of_the_conduction_band_bottom_percent": {"Nb 4d": 56, "S 3p": 29, "Au 5d": 2, "the rest": 13}, "shares_of_the_highest_filled_state_percent": {"S 3p": 77, "Au 5d": 18, "Nb 4d": 4, "the rest": 2}, "shares_of_the_lowest_empty_state_percent": {"Nb 4d": 58, "S 3p": 22, "Au 5d": 1, "the rest": 19}}, "ground_state": {"method": "r²SCAN+rVV10", "program": "our DFT code", "energy_above_hull_meV_per_atom": 14, "magnetic_order": "none"}, "notes_on_the_results": {"notes": ["Part of Nb 4d lies far down, among the s bands, which pull its lower mark down to −9.1 eV, and can pull its centre too, which comes out at −3.26 eV, so neither is given as a value.", "The highest energy at which Cs 5p holds most of the states is −8.06 eV, and the next band begins 2.25 eV above that."]}, "run_times": {"this_property": ["Our DFT code, r²SCAN+rVV10 single point with density of states (16 atoms, 5×5×5 k-mesh, 11×11×11 k-mesh for the density of states): 2.0 min on 16 vCPUs (Intel Xeon)."]}}